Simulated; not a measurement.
{"formula": "In2Sn2Se5", "space_group": "C2/m", "property": "dielectric response", "method": {"name": "r²SCAN perturbation theory for the field, and r²SCAN+rVV10 finite displacements for the vibrations, at 0 K", "program": "dft", "known_error": "In our tests against measurements, in r²SCAN, electronic permittivities were typically 5% off (81 crystals)."}, "notes": ["The values leave out spin–orbit coupling."], "caution": "Some of these results are doubtful; see the notes after them.", "structure": {"cell": {"a": 18.473, "b": 4.16, "c": 6.776, "beta": 95.72}, "sites": [["In", "4i", 0.1352, 0, 0.8909], ["Sn", "4i", 0.4403, 0, 0.6651], ["Se", "2a", 0, 0, 0], ["Se", "4i", 0.1454, 0, 0.5214], ["Se", "4i", 0.3218, 0, 0.8949]], "relaxed_in": "r²SCAN+rVV10", "starting_structure": "a calculated one from the Alexandria database"}, "values": {"static_permittivity": null, "electronic_permittivity": null, "ionic_permittivity": null, "refractive_index": null, "principal_refractive_indices": null, "birefringence": null, "reflectance_below_the_gap": null, "electronic_polarisability_Å3_per_formula_unit": null, "static_permittivity_tensor": null, "electronic_permittivity_tensor": null, "born_charges_e": null, "infrared_active_frequencies_cm-1": null, "permittivity_that_each_adds": null, "other_optical_frequencies_cm-1": null, "highest_polar_longitudinal_frequency_cm-1": null}, "ground_state": {"method": "r²SCAN+rVV10", "program": "dft", "energy_above_hull_meV_per_atom": 63, "magnetic_order": "none"}, "notes_on_the_results": {"notes": ["The numbers that follow are only as calculated, and are too unsure to count as results. In r²SCAN+rVV10 the gap is only 0.09 eV, under our limit of 0.1 eV, below which the response to a field may not be converged.", "Electronic permittivity ε∞, with the ions held: 10.73 along b, and from 11.35 to 17.34 in the plane of a and c, with a mean of 13.14. Well below the gap and above the vibrations, the mean gives a refractive index of 3.625, and the birefringence is 0.889. Light that passes straight through the layers has indices of 3.275 and 3.753, which differ by 0.478. The least direct gap is only 0.09 eV in r²SCAN+rVV10, whose gaps are usually too narrow, so the electronic permittivity and the figures that grow with it may be too large. In our tests r²SCAN's ε∞ was 7% above measurement in GaAs, but 29% in Cu₂O, whose band edge has d states.", "Born charges in e, as means over directions: In +3.25 (principal values +2.86, +3.05 and +3.84), Sn +3.43 (principal values +1.76, +4.13 and +4.41), Se1 −3.60 (principal values −4.53, −3.27 and −2.99), Se2 −2.24 (principal values −3.26, −2.97 and −0.48), Se3 −2.65 (principal values −3.76, −2.66 and −1.52).", "Static permittivity, with the ions free and the cell held: 43.6 along b, and from 23.7 to 69.9 in the plane of a and c, with a mean of 45.7. For a field straight across the layers the static permittivity is 26.5. Of the 32.6 that the ions add to the mean permittivity, 8.42 comes from the vibration at 39 cm⁻¹ (kinetic energy 48% In, 26% Sn and 26% Se), 8.06 from that at 50 cm⁻¹ (87% Se and 12% In) and 7.63 from that at 57 cm⁻¹ (57% Se and 41% Sn). The lowest vibration that adds 0.1 or more is at 39 cm⁻¹ (50% Se, 36% In and 13% Sn), and adds 1.50. The polar vibrations' mean frequency, weighted by what each adds and taken over inverse squares, is 51 cm⁻¹.", "Optical vibrations at Γ, without the longitudinal shift, run from 33 to 234 cm⁻¹, and number 24. The lowest optical vibration's kinetic energy is 55% Sn, 31% Se and 15% In, and the highest one's 52% Se and 46% In. With the field that a long polar wave brings, the highest frequency in any direction is 244 cm⁻¹.", "The remaining notes are on the crystal's structure and ground state.", "In r²SCAN+rVV10, a gap as narrow as this crystal's is often half the real one, or less."]}, "run_times": {"this_property": ["r²SCAN+rVV10 finite-difference Γ-point phonons with their ground state, 2 runs (9 atoms): 2.4 min (144 k-points) and 11 min (756 k-points) on 16 vCPUs (Intel Xeon).", "r²SCAN DFPT permittivity and Born charges with their ground state (9 atoms, 144 k-points, 864-point k-mesh for the density and further k-points of its own for the field's response): 3.4 min on 16 vCPUs (Intel Xeon).", "Together these used 4.5 vCPU-hours."]}}